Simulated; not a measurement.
{"material": "P6₃/mcm Sc₅Ge₃(0001) on Pm-3m HoHg(111)", "family": "joints between two conductors", "design": {"substrate": "HoHg", "film": "Sc5Ge3", "fit": 1}, "method": "One abrupt interface between two stoichiometric slabs in vacuum, at 0 K, with the film strained to the substrate. Indices are on the axes of each space group's standard setting. Each crystal was relaxed beforehand in r²SCAN+rVV10 in VASP. The learned potential PET-MAD ranked its faces and endings, and with D3 chose the arrangement, and but for magnetic metals and some other magnets set the film's thinning and inner displacements and each slab's far face, which DFT holds as they are. r²SCAN+rVV10 in our DFT code (PAW, 480 eV, dipole correction) relaxed up to 6 Å on each side of the interface, and the same atoms of each slab alone, for up to three pairs of endings. The values are those of the pair with the highest work of separation less the cost of its two cuts, which is the potential's less what the bare slabs gain in DFT.", "check_against_measurements": {"summary": "The works were compared with published values for 30 pairs. The 6 pairs of solid elements, whose values rest on estimated surface energies, were 0.27 J/m² off (root mean square), but the 24 of a metal on a carbide, nitride or boride, mostly measured as liquid drops and then raised by 28% (the median by which the solid metals' calculated surface energies exceed their liquids' measured surface tensions), were 1.3 J/m² too high on average, and their differences hardly beat predicting none (1.15 against 1.26 J/m²). The work functions of 41 faces, nearly all of elements, were 0.31 eV off, and 0.11 eV too low on average. Works between other compounds, and the distance, are unchecked. About a fifth of the library was added after this comparison: most of its magnets, ordered alloys and semimetals, every crystal of over 24 atoms, and those with Pr, Nd or a noble gas.", "properties": {"work of separation": {"bar": "missed, with an error in a change of 1.18 J/m², against a bar of 0.45 and 1.44 for predicting no change", "least_change_taken_as_resolved": "1.45 J/m²"}, "contact potential": {"bar": "missed, with an error in a change of 0.41 eV, against a bar of 0.30 and 0.82 for predicting no change", "least_change_taken_as_resolved": "0.45 eV"}}}, "known_limit": "Where our DFT code holds a lanthanide's 4f shell in the core, it uses pslibrary's PAW files with an added f projector. That projector was set by agreement with VASP, so a repeat in VASP isn't wholly independent.", "warnings": ["The 4f electrons of Ho are held in the core, as for a trivalent atom, by pslibrary's PAW files with an added f projector that was set by agreement with VASP.", "Nothing tests how far the two crystals would react in time, or whether this interface could be grown. Other faces, endings or oxygen contents can give very different values."], "caution": "Some of these results are doubtful; see the notes after them.", "substrate": {"formula": "HoHg", "space_group": "Pm-3m", "lattice_lengths_A": [3.66, 3.66, 3.66], "face": "(111)", "cells_in_the_ending": 1, "outer_planes_before_relaxing": "Ho, Hg at 1.1 Å, Ho at 2.1 Å", "on_the_relaxed_bare_face": "each element's outermost atom lies at a depth of 0.0 Å for Ho and 0.7 Å for Hg", "bare_work_function_eV": 2.81}, "film": {"formula": "Sc5Ge3", "space_group": "P6_3/mcm", "lattice_lengths_A": [7.926, 7.926, 5.889], "face": "(0001)", "cells_in_the_ending": 1, "outer_planes_before_relaxing": "Sc₂, Sc₃Ge₃ at 1.5 Å, Sc₂ at 2.9 Å", "on_the_relaxed_bare_face": "each element's outermost atom lies at a depth of 0.0 Å for Sc and 1.3 Å for Ge", "note": "The lattice lengths are the unstrained crystal's, and the bare levels the strained film's.", "bare_work_function_eV": 2.45}, "fit": "3 cells of Sc₅Ge₃(0001) on 7 of HoHg(111), with [01-10] along [2-31], in 162.4 Å² and 180 atoms; the film is strained by −0.2% and −0.2% in the plane and +0.2% along its normal", "values": {"work_of_separation_J_per_m2": 2.1, "shortest_distance_across_A": 2.78, "contact_potential_eV": -0.36}, "standard_errors": {"work_of_separation_J_per_m2": 0.02, "contact_potential_eV": 0.57, "shortest_distance_across_A": 0.04}, "definitions": {"work_of_separation_J_per_m2": "The energy to part the interface into two relaxed slabs, with the film still strained.", "shortest_distance_across_A": "The shortest distance between an atom of the substrate and one of the film.", "contact_potential_eV": "The film's work function less the substrate's, on the bare faces that join.", "standard_errors": "Rough allowances for tied endings, a field in a slab, charge in r²SCAN's bands or a semimetal's gap on the k-mesh. They aren't statistical, and leave out the method's own error."}, "search": ["the learned potential PET-MAD, with D3's dispersion, relaxed 128 placings of 6 pairs of endings, and has a work of separation of 2.19 J/m² for this one", "HoHg ends, before relaxing and in one cell of its face, in Ho, Hg at 1.1 Å, Ho at 2.1 Å", "Sc₅Ge₃ ends, before relaxing and in one cell of its face, in Sc₂, Sc₃Ge₃ at 1.5 Å, Sc₂ at 2.9 Å", "the potential has no spin, and was given Y in place of Ho"], "other_endings": ["in the same DFT with HoHg ending in Hg, Ho at 1.1 Å, Hg at 2.1 Å, which ranks 0.00 J/m² behind: contact potential −1.50 eV and work of separation 2.13 J/m², with a bare work function of 3.95 eV for HoHg and Sc–Hg nearest across (its joined cell's furthest atom, of Sc, moved 3.05 Å; less sure, for a rearranged joined cell)", "in the same DFT with Sc₅Ge₃ ending in Sc, Sc₃Ge₃ at 1.5 Å, Sc₂ at 2.9 Å (the cut goes through a plane of Sc₂, and leaves it partly filled, with Sc), which ranks 0.21 J/m² behind: contact potential −0.12 eV and work of separation 1.87 J/m², with a bare work function of 2.69 eV for Sc₅Ge₃ and Sc–Hg nearest across (its joined cell's furthest atom, of Hg, moved 1.38 Å; less sure, for a rearranged joined cell)", "another pair of endings ties with the first, in this ranking or in the potential's alone, so its values could have come first"], "bonding": "shortest distance across 2.78 Å (Sc–Hg, the film's atom first); contacts within 1.17 times their covalent radii and 0.7 Å of both atoms' shortest: Sc–Hg 8.6 per nm² at 2.78–3.52 Å, Ge–Ho 4.3 per nm² at 2.96–3.60 Å, Sc–Ho 17.2 per nm² at 3.13–3.80 Å", "structure": {"cell_A": [[-2.588, 13.448, 0.0], [-10.352, -8.965, 0.0], [0.0, 0.0, 38.4]], "symbols": "Hg Ho Hg Ho Hg Ho Hg Ho Hg Ho Hg Ho Hg Ho Hg Ho Hg Ho Hg Ho Hg Ho Hg Ho Hg Ho Hg Ho Hg Ho Hg Ho Hg Ho Hg Ho Hg Ho Hg Ho Hg Ho Hg Ho Hg Ho Hg Ho Hg Ho Hg Ho Hg Ho Hg Ho Hg Ho Hg Ho Hg Ho Hg Ho Hg Ho Hg Ho Hg Ho Hg Ho Hg Ho Hg Ho Hg Ho Hg Ho Hg Ho Hg Ho Sc Sc Sc Ge Ge Ge Sc Sc Sc Sc Sc Ge Ge Ge Sc Sc Sc Sc Sc Ge Ge Ge Sc Sc Sc Sc Sc Ge Ge Ge Sc Sc Sc Sc Sc Ge Ge Ge Sc Sc Sc Sc Sc Ge Ge Ge Sc Sc Sc Sc Sc Ge Ge Ge Sc Sc Sc Sc Sc Ge Ge Ge Sc Sc Sc Sc Sc Ge Ge Ge Sc Sc Sc Sc Sc Ge Ge Ge Sc Sc Sc Sc Sc Ge Ge Ge Sc Sc Sc Sc Sc Ge Ge Ge Sc Sc", "substrate_atoms": 84, "positions_from_the_learned_potential_A": [[-7.77, -1.49, 7.62], [-5.18, -2.99, 8.51], [-7.77, -4.48, 9.47], [-7.77, -1.5, 10.65], [-5.18, -2.99, 11.71], [-7.76, -4.48, 12.79], [-7.76, -1.49, 13.84], [-5.21, -2.97, 14.84], [-7.65, -4.57, 16.04], [-7.95, -1.72, 17.19], [-5.2, -2.87, 17.95], [-8.03, -5.0, 19.36], [-10.36, 2.99, 7.62], [-7.76, 1.49, 8.51], [-10.36, -0.0, 9.47], [-10.36, 2.99, 10.65], [-7.77, 1.5, 11.71], [-10.35, -0.0, 12.79], [-10.35, 2.99, 13.84], [-7.75, 1.48, 15.09], [-10.41, -0.02, 16.11], [-10.3, 2.95, 17.14], [-8.53, 0.76, 18.84], [-11.5, 0.01, 19.22], [-5.18, 2.99, 7.62], [-2.59, 1.49, 8.51], [-5.18, -0.0, 9.47], [-5.18, 2.99, 10.65], [-2.59, 1.5, 11.71], [-5.18, -0.0, 12.79], [-5.18, 2.99, 13.84], [-2.57, 1.44, 14.87], [-5.34, -0.09, 16.12], [-4.78, 2.86, 17.0], [-2.34, 1.44, 18.17], [-5.46, 0.11, 19.33], [-7.77, 7.47, 7.62], [-5.18, 5.97, 8.51], [-7.77, 4.48, 9.47], [-7.77, 7.47, 10.65], [-5.18, 5.98, 11.71], [-7.76, 4.48, 12.79], [-7.76, 7.47, 13.84], [-5.25, 5.96, 14.85], [-7.66, 4.42, 16.14], [-7.63, 7.55, 17.19], [-5.32, 5.68, 17.98], [-7.26, 3.42, 19.14], [-10.36, -5.98, 7.62], [-10.35, 5.97, 8.51], [-0.0, -0.0, 9.47], [-10.36, -5.98, 10.65], [-10.35, 5.98, 11.71], [0.0, 0.0, 12.79], [-10.35, -5.98, 13.84], [-10.28, 5.94, 15.07], [-10.28, -8.88, 16.13], [-10.38, -5.77, 16.89], [-9.34, 5.57, 18.81], [-9.66, -8.07, 19.26], [-2.59, 7.47, 7.62], [-10.35, -2.99, 8.51], [-2.59, 4.48, 9.47], [-2.59, 7.47, 10.65], [-10.35, -2.99, 11.71], [-2.59, 4.48, 12.79], [-2.59, 7.47, 13.84], [-10.32, -2.95, 14.87], [-2.55, 4.55, 15.99], [-2.8, 7.43, 16.82], [-10.7, -2.91, 18.28], [-1.74, 3.86, 20.03], [-2.59, -1.49, 7.62], [-2.59, 10.46, 8.51], [-5.18, 8.96, 9.47], [-2.59, -1.5, 10.65], [-2.59, 10.46, 11.71], [-5.18, 8.97, 12.79], [-2.59, -1.49, 13.84], [-2.57, 10.51, 15.04], [-5.23, 9.11, 15.95], [-2.63, -1.38, 17.07], [-2.63, 11.48, 18.68], [-4.82, 9.4, 19.18], [-8.96, 7.65, 30.78], [-11.68, 5.3, 30.77], [-4.59, 10.32, 30.78], [-6.18, 8.19, 30.78], [-7.43, -3.36, 30.78], [-3.86, -0.98, 30.78], [-4.96, -3.2, 29.59], [-1.51, -0.21, 29.59], [-5.13, 8.39, 27.97], [-2.6, 10.58, 27.97], [-4.56, -0.18, 27.97], [-7.96, 7.84, 27.99], [-12.01, 4.33, 27.99], [-5.26, 11.09, 27.99], [-1.51, -0.21, 26.55], [-4.96, -3.2, 26.55], [-9.13, 7.61, 25.12], [-11.62, 5.45, 25.07], [-4.48, 10.19, 25.1], [-6.28, 8.15, 25.09], [-7.41, -3.24, 25.13], [-3.78, -1.05, 25.11], [-4.97, -3.16, 23.69], [-1.5, -0.25, 23.55], [-5.08, 8.37, 22.35], [-2.64, 10.55, 22.1], [-4.57, -0.14, 22.47], [-7.98, 7.93, 22.31], [-12.06, 4.28, 22.07], [-5.37, 11.04, 22.12], [-2.04, -0.41, 20.43], [-5.13, -3.27, 20.71], [-11.55, 0.18, 30.78], [-3.91, 6.79, 30.77], [-7.18, 2.85, 30.78], [-8.76, 0.72, 30.78], [-2.26, 11.58, 30.78], [-9.04, 5.0, 30.78], [-10.14, 2.78, 29.59], [-6.69, 5.76, 29.59], [-7.72, 0.92, 27.97], [-5.19, 3.11, 27.97], [-9.74, 5.8, 27.97], [-10.55, 0.37, 27.99], [-4.25, 5.83, 27.99], [-7.85, 3.62, 27.99], [-6.69, 5.76, 26.55], [-10.14, 2.78, 26.55], [-11.72, 0.15, 25.09], [-3.86, 6.92, 25.1], [-7.06, 2.73, 25.03], [-8.87, 0.72, 25.06], [-12.57, 2.72, 25.04], [-8.97, 4.9, 25.06], [-10.13, 2.79, 23.55], [-6.74, 5.73, 23.56], [-7.68, 0.98, 22.07], [-5.16, 3.09, 22.03], [-9.77, 5.85, 22.06], [-10.47, 0.41, 22.02], [-4.3, 5.78, 22.25], [-7.89, 3.72, 22.01], [-6.74, 6.46, 20.44], [-10.22, 2.84, 20.5], [-3.79, 1.67, 30.78], [-6.5, -0.68, 30.77], [-9.77, -4.62, 30.78], [-1.0, 2.21, 30.78], [-4.85, 4.11, 30.78], [-1.28, 6.49, 30.78], [-2.38, 4.27, 29.59], [-9.28, -1.71, 29.59], [-10.31, -6.55, 27.97], [-7.78, -4.36, 27.97], [-1.97, 7.29, 27.97], [-2.79, 1.87, 27.99], [-6.84, -1.64, 27.99], [-10.44, -3.85, 27.99], [-9.28, -1.71, 26.55], [-2.37, 4.27, 26.55], [-3.95, 1.67, 25.11], [-6.46, -0.51, 25.13], [-9.68, -4.74, 25.14], [-1.11, 2.18, 25.03], [-4.8, 4.22, 25.04], [-11.55, -2.56, 25.04], [-2.37, 4.23, 23.47], [-9.27, -1.62, 23.58], [-10.2, -6.54, 22.32], [-7.78, -4.33, 22.5], [-1.92, 7.32, 22.35], [-2.71, 1.82, 22.06], [-6.81, -1.62, 22.16], [-10.4, -3.8, 22.16], [-9.07, -1.86, 20.53], [-3.52, 6.64, 19.83]], "relaxed_positions_A": [[-7.77, -1.49, 7.62], [-5.18, -2.99, 8.51], [-7.77, -4.48, 9.47], [-7.77, -1.5, 10.65], [-5.18, -2.99, 11.71], [-7.76, -4.48, 12.79], [-7.76, -1.49, 13.84], [-5.21, -2.97, 14.75], [-7.61, -4.57, 15.91], [-7.92, -1.8, 17.12], [-5.13, -2.92, 17.82], [-8.02, -5.02, 19.27], [-10.36, 2.99, 7.62], [-7.76, 1.49, 8.51], [-10.36, -0.0, 9.47], [-10.36, 2.99, 10.65], [-7.77, 1.5, 11.71], [-10.35, 0.0, 12.79], [-10.35, 2.99, 13.84], [-7.77, 1.45, 15.06], [-10.36, -0.07, 16.06], [-10.3, 2.93, 17.06], [-8.54, 0.74, 18.69], [-11.52, 0.02, 19.07], [-5.18, 2.99, 7.62], [-2.59, 1.49, 8.51], [-5.18, -0.0, 9.47], [-5.18, 2.99, 10.65], [-2.59, 1.5, 11.71], [-5.18, 0.0, 12.79], [-5.18, 2.99, 13.84], [-2.56, 1.48, 14.8], [-5.3, -0.13, 15.96], [-4.84, 2.81, 16.94], [-2.32, 1.47, 17.99], [-5.51, 0.1, 19.18], [-7.77, 7.47, 7.62], [-5.18, 5.97, 8.51], [-7.77, 4.48, 9.47], [-7.77, 7.47, 10.65], [-5.18, 5.98, 11.71], [-7.76, 4.48, 12.79], [-7.76, 7.47, 13.84], [-5.21, 5.94, 14.8], [-7.66, 4.45, 16.04], [-7.61, 7.55, 17.12], [-5.31, 5.64, 17.88], [-7.31, 3.41, 18.98], [-10.36, -5.98, 7.62], [-10.35, 5.97, 8.51], [-0.0, -0.0, 9.47], [-10.36, -5.98, 10.65], [-10.35, 5.98, 11.71], [0.0, 0.0, 12.79], [-10.35, -5.98, 13.84], [-10.27, 5.92, 15.04], [-10.31, -8.88, 16.04], [-10.3, -5.77, 16.84], [-9.31, 5.58, 18.7], [-9.62, -8.07, 19.1], [-2.59, 7.47, 7.62], [-10.35, -2.99, 8.51], [-2.59, 4.48, 9.47], [-2.59, 7.47, 10.65], [-10.35, -2.99, 11.71], [-2.59, 4.48, 12.79], [-2.59, 7.47, 13.84], [-10.35, -2.96, 14.83], [-2.55, 4.56, 16.1], [-2.84, 7.51, 16.74], [-10.74, -2.9, 18.17], [-1.64, 3.8, 19.91], [-2.59, -1.49, 7.62], [-2.59, 10.46, 8.51], [-5.18, 8.96, 9.47], [-2.59, -1.5, 10.65], [-2.59, 10.46, 11.71], [-5.18, 8.97, 12.79], [-2.59, -1.49, 13.84], [-2.56, 10.54, 14.98], [-5.26, 9.16, 15.85], [-2.62, -1.35, 17.01], [-2.65, 11.49, 18.6], [-4.82, 9.39, 19.09], [-8.96, 7.67, 30.72], [-11.68, 5.32, 30.71], [-4.59, 10.33, 30.72], [-6.17, 8.2, 30.71], [-7.43, -3.35, 30.72], [-3.86, -0.97, 30.72], [-4.96, -3.18, 29.53], [-1.51, -0.2, 29.53], [-5.13, 8.4, 27.91], [-2.6, 10.59, 27.91], [-4.56, -0.16, 27.91], [-7.96, 7.86, 27.93], [-12.01, 4.35, 27.92], [-5.26, 11.11, 27.93], [-1.51, -0.2, 26.48], [-4.96, -3.19, 26.48], [-9.13, 7.62, 25.04], [-11.62, 5.46, 25.01], [-4.48, 10.2, 25.02], [-6.3, 8.17, 25.0], [-7.4, -3.22, 25.04], [-3.78, -1.04, 25.04], [-4.95, -3.14, 23.6], [-1.5, -0.27, 23.48], [-5.1, 8.39, 22.25], [-2.64, 10.54, 21.98], [-4.56, -0.13, 22.34], [-7.98, 7.93, 22.21], [-12.08, 4.28, 21.94], [-5.37, 11.06, 21.97], [-1.99, -0.3, 20.35], [-5.16, -3.26, 20.58], [-11.55, 0.19, 30.72], [-3.91, 6.81, 30.71], [-7.18, 2.86, 30.72], [-8.76, 0.73, 30.71], [-2.26, 11.59, 30.72], [-9.04, 5.01, 30.72], [-10.14, 2.79, 29.53], [-6.69, 5.78, 29.53], [-7.72, 0.93, 27.91], [-5.19, 3.12, 27.91], [-9.73, 5.81, 27.91], [-10.55, 0.39, 27.93], [-4.25, 5.84, 27.92], [-7.85, 3.64, 27.93], [-6.69, 5.78, 26.48], [-10.14, 2.79, 26.48], [-11.71, 0.17, 25.01], [-3.87, 6.94, 25.02], [-7.06, 2.74, 24.97], [-8.89, 0.74, 24.99], [-12.56, 2.74, 24.98], [-8.96, 4.9, 24.99], [-10.13, 2.8, 23.46], [-6.75, 5.74, 23.48], [-7.68, 0.98, 21.95], [-5.18, 3.1, 21.93], [-9.78, 5.86, 21.94], [-10.48, 0.4, 21.91], [-4.31, 5.81, 22.15], [-7.89, 3.74, 21.87], [-6.69, 6.42, 20.38], [-10.24, 2.82, 20.39], [-3.79, 1.69, 30.72], [-6.5, -0.66, 30.71], [-9.77, -4.61, 30.72], [-1.0, 2.22, 30.71], [-4.84, 4.12, 30.72], [-1.27, 6.5, 30.72], [-2.37, 4.29, 29.53], [-9.27, -1.69, 29.53], [-10.31, -6.54, 27.91], [-7.78, -4.35, 27.91], [-1.97, 7.31, 27.91], [-2.78, 1.88, 27.93], [-6.83, -1.63, 27.92], [-10.44, -3.84, 27.93], [-9.27, -1.69, 26.48], [-2.37, 4.28, 26.48], [-3.93, 1.68, 25.02], [-6.46, -0.49, 25.04], [-9.68, -4.72, 25.05], [-1.12, 2.19, 24.96], [-4.8, 4.24, 24.96], [-11.55, -2.56, 24.97], [-2.36, 4.25, 23.39], [-9.25, -1.62, 23.51], [-10.2, -6.55, 22.24], [-7.78, -4.33, 22.39], [-1.93, 7.32, 22.27], [-2.71, 1.85, 22.0], [-6.81, -1.61, 22.07], [-10.39, -3.8, 22.05], [-9.06, -1.87, 20.43], [-3.49, 6.63, 19.73]], "largest_force_eV_per_A": 0.065}, "notes_on_the_results": {"warnings": ["The joined cell has rearranged, moving an atom of Ho in HoHg by 1.4 Å and an atom of Sc in Sc₅Ge₃ by 2.7 Å, and another search could end elsewhere."]}, "run_times": ["structure search with the learned potential PET-MAD and D3 (180 atoms): 792 s on 16 vCPUs (AMD EPYC).", "r²SCAN+rVV10 relaxation of a slab in our DFT code, 7 runs (84 to 180 atoms): 94 to 1,646 s each on 16 vCPUs (AMD EPYC, Intel Xeon).", "r²SCAN+rVV10 single point of a slab in our DFT code, 3 runs (180 atoms): 513 to 1,082 s each on 60 vCPUs (AMD EPYC, Intel Xeon).", "r²SCAN+rVV10 single point of a slab in our DFT code, 4 runs (84 to 96 atoms): 117 to 319 s each on 16 vCPUs (AMD EPYC, Intel Xeon)."]}